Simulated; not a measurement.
{"formula": "Cs3(NH3)4F3", "space_group": "I-43d", "property": "band gap under pressure", "method": {"name": "r²SCAN, from cells of slightly less and more volume with the shape and atoms relaxed, at 0 K", "program": "dft", "known_error": "In our tests of r²SCAN on nine mostly stiff crystals without moments, the gap's dE/d ln V was on average 1.0 eV from the measured one and its dE/dP 7 meV per GPa, though a soft crystal's error per GPa can be many times that."}, "notes": ["The remaining notes are on the crystal's structure and ground state.", "The gap in r²SCAN is typically 20 to 30% too narrow, by our tests."], "structure": {"cell": {"a": 10.267}, "sites": [["Cs", "12a", 0.375, 0, 0.25], ["N", "16c", 0.0968, 0.0968, 0.0968], ["H", "48e", 0.0195, 0.0591, 0.1471], ["F", "12b", 0.875, 0, 0.25]], "relaxed_in": "r²SCAN", "starting_structure": "a calculated one from the Materials Project"}, "values": {"gap_slope_with_pressure_meV_per_GPa": 162, "gap_slope_with_log_volume_eV": -3.88, "least_direct_gap_slope_with_log_volume_eV": -3.88, "hydrostatic_bulk_modulus_GPa": 24.0}, "ground_state": {"method": "r²SCAN", "program": "dft", "energy_above_hull_meV_per_atom": 0, "band_gap_eV": 5.71, "magnetic_order": "none"}, "notes_on_the_results": {"notes": ["With 2% less and more volume (steps of 0.02 in ln V), and the shape and atoms relaxed, the pressure changes by +0.50 and −0.46 GPa, which is a bulk modulus of 24.0 GPa.", "The r²SCAN gap changes by +79 meV when squeezed and by −76 meV when stretched, so dE/d ln V is −3.88 eV and dE/dP is 161.6 meV per GPa.", "The gap stays direct, so the least direct gap has nearly the same slope."]}, "run_times": {"this_property": ["r²SCAN relaxation in a fixed cell, 3 runs (44 atoms, 5×5×5 k-mesh): from 16 s (1 step) to 24 s (4 steps) on 16 vCPUs (AMD EPYC), summing to 59 s.", "r²SCAN single point with band energies, 6 runs (44 atoms, 3×3×3 k-mesh, bands at 7 k-points): 8 to 11 s each on 16 vCPUs (AMD EPYC), summing to 57 s.", "Together these used 31 vCPU-minutes."]}}